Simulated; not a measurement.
{"formula": "CaAg2SiSe4", "space_group": "I222", "property": "self-trapping of a carrier as a small polaron", "of": {"carrier": "hole"}, "method": {"name": "r²SCAN+rVV10 supercell at one k-point, searched from several distortions in PBEsol, with the carrier's self-interaction avoided by taking its energy from an orbital of the distorted, neutral cell and its forces from a run with a twentieth of it", "program": "VASP 6.6.1, with our DFT code for the permittivities", "known_error": "In 34 cases in oxides and halides, of which only three were free holes, it agreed with measurement on whether a carrier traps itself."}, "notes": ["A starting distortion around a single atom was calculated for Se and Ag, and for no other element.", "The remaining notes are on the crystal's structure and ground state.", "r²SCAN+rVV10 puts Cu's and Ag's filled d levels too high, so such a compound's gap is typically 0.6 to 1.1 eV too narrow, and can close."], "values": {"trapping_energy_eV": 0.0}, "structure": {"cell": {"a": 7.099, "b": 7.331, "c": 7.322}, "sites": [["Ag", "4g", 0, 0.2983, 0], ["Ca", "2b", 0.5, 0, 0], ["Si", "2c", 0, 0, 0.5], ["Se", "8k", 0.1851, 0.1773, 0.318]], "relaxed_in": "r²SCAN+rVV10", "starting_structure": "a calculated one, made by putting other elements into a structure from the Materials Project or the Crystallography Open Database and relaxing it with the learned potential PET-OMat"}, "ground_state": {"method": "r²SCAN+rVV10", "program": "our DFT code", "energy_above_hull_meV_per_atom": 42, "magnetic_order": "none"}, "notes_on_the_results": {"notes": ["The supercell has 48 atoms, and its images lie 10.4 Å apart. In that cell, at one mean-value k-point, away from Γ, VASP relaxed five starting distortions with PBEsol, in which none bound the hole, and then the likeliest of them with r²SCAN+rVV10. In r²SCAN+rVV10, at that k-point, the undistorted cell's highest filled orbital is 56% on Se and 43% on Ag, counting only what lies within spheres about the atoms.", "No self-trapped hole was found. From the likeliest starting structure it spread too far to count as localised in both functionals, even when the forces that it exerts on the atoms were artificially increased. So the trapping energy is given as 0. A large polaron, wider than the cell, isn't ruled out."]}, "run_times": {"this_property": ["Our DFT code, r²SCAN single point, 2 runs (8 atoms): 9 s (4×4×4 k-mesh) and 13 s (192 k-points) on 4 vCPUs (AMD EPYC).", "Our DFT code, r²SCAN single point with band energies, 2 runs (8 atoms, 108 k-points): 13 s (bands at 8 k-points) and 32 s (bands at 102 k-points) on 4 vCPUs (AMD EPYC).", "Our DFT code, r²SCAN DFPT Γ-point phonons, permittivity and Born charges with their ground state (8 atoms, 108 k-points, 500-point k-mesh for the density and further k-points of its own for the field's response): 3.3 min on 4 vCPUs (AMD EPYC 9R45)."]}}